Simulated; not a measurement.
{"formula": "Mn2NiPt9", "space_group": "P4/mmm", "property": "Bader charges", "method": {"name": "r²SCAN, with Bader's analysis of the density", "program": "our DFT code", "known_error": "In our tests on over 100 crystals, our DFT code's and VASP's mean charges of an element differed by 0.01 e in the median, and by about 0.3 e at most, in perchlorates, where our DFT code's match a calculation with all the electrons."}, "notes": ["Sites are numbered by element in the order of the structure's list, and are given only where an element's atoms differ by 0.05 e or more.", "A Bader charge is not an oxidation state: in a salt it's usually smaller, and in an alloy it also counts how the atoms share the space.", "Our own script averages the atoms' charges, and gives any maximum of the density on a bond between two like atoms of a non-metal or metalloid to those atoms.", "Electrons between the atoms, as in an electride, count as an atom's unless the density has a maximum there.", "The values leave out spin–orbit coupling.", "The remaining notes are on the crystal's structure and ground state.", "r²SCAN can give a metal moments that are too large, or that the real one lacks, and can choose the wrong order."], "structure": {"cell": {"a": 3.894, "c": 11.682}, "sites": [["Mn", "2g", 0, 0, 0.3313], ["Ni", "1a", 0, 0, 0], ["Pt", "1c", 0.5, 0.5, 0], ["Pt", "2e", 0, 0.5, 0.5], ["Pt", "2h", 0.5, 0.5, 0.332], ["Pt", "4i", 0, 0.5, 0.1642]], "relaxed_in": "r²SCAN", "starting_structure": "a calculated one from the Alexandria database"}, "values": {"mean_charges_e": {"Mn": 1.13, "Ni": 0.55, "Pt": -0.31}, "charges_of_unlike_sites_e": {"Pt1": -0.22, "Pt2": -0.37, "Pt3": -0.37, "Pt4": -0.28}, "mean_basin_volumes_Å3": {"Mn": 9.5, "Ni": 10.0, "Pt": 16.5}}, "ground_state": {"method": "r²SCAN", "program": "our DFT code", "energy_above_hull_meV_per_atom": 10, "magnetic_order": "ferromagnetic"}, "run_times": {"this_property": ["Our DFT code, r²SCAN single point with Bader charges (12 atoms, 800 k-points, spin-polarised): 70 s on 16 vCPUs (AMD EPYC)."]}}